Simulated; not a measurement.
{"formula": "Ag6ZnIn", "space_group": "R-3", "property": "Bader charges", "method": {"name": "r²SCAN, with Bader's analysis of the density", "program": "our DFT code", "known_error": "In our tests on over 100 crystals, our DFT code's and VASP's mean charges of an element differed by 0.01 e in the median, and by about 0.3 e at most, in perchlorates, where our DFT code's match a calculation with all the electrons."}, "notes": ["A Bader charge is not an oxidation state: in a salt it's usually smaller, and in an alloy it also counts how the atoms share the space.", "Our own script averages the atoms' charges, and gives any maximum of the density on a bond between two like atoms of a non-metal or metalloid to those atoms.", "Electrons between the atoms, as in an electride, count as an atom's unless the density has a maximum there."], "caution": "The crystal's structure or ground state is in some doubt; see the notes after the results.", "structure": {"cell": {"a": 7.167, "c": 9.748}, "sites": [["Ag", "18f", 0.0168, 0.2535, 0.7382], ["Zn", "3a", 0, 0, 0], ["In", "3b", 0, 0, 0.5]], "relaxed_in": "r²SCAN", "starting_structure": "a calculated one from the Alexandria database"}, "values": {"mean_charges_e": {"Ag": -0.12, "Zn": 0.28, "In": 0.45}, "mean_basin_volumes_Å3": {"Ag": 18.6, "Zn": 14.9, "In": 18.3}}, "ground_state": {"method": "r²SCAN", "program": "our DFT code", "energy_above_hull_meV_per_atom": 103, "magnetic_order": "none"}, "notes_on_the_results": {"notes": ["The remaining notes are on the crystal's structure and ground state.", "Started from a learned potential's guess instead, DFT relaxes the crystal into another form, with space group R-3 and 18.28 Å³ per atom, which is 27 meV per atom lower.", "Another structure of this formula, one from Alexandria in space group Cmmm, lies 81 meV per atom below the crystal."]}, "run_times": {"this_property": ["Our DFT code, r²SCAN single point with Bader charges (8 atoms, 686 k-points): 53 s on 4 vCPUs (Intel Xeon)."]}}